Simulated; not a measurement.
{"formula": "Mg3In2Se6", "space_group": "R3", "property": "phonon spectrum", "method": {"name": "harmonic phonons by finite displacements in r²SCAN+rVV10", "program": "The DFT code for the forces and phonopy 4.13 for the dynamical matrices, with our own scripts for the force constants, their interpolation and the sums", "known_error": "In our tests of r²SCAN on insulators without moments, the highest optical frequency at Γ, without any longitudinal shift, was typically 1.3% from the measured one (91 crystals) and the entropy at 298 K 1.2% (62), with nine in ten within about 6 and 4%, but one soft polar mode was 30% too low. Those tests had phonopy's usual interpolation, and not this one, which hasn't been tested against measurement. It's least sure for the softest sound waves, which it can make too stiff or too soft, and so for the displacements, above all in layers, chains or molecules."}, "notes": ["The force constants are from frozen waves at 4 distinct wavevectors, on a superlattice that is at least 14 Å across.", "The LO–TO splitting is from Born charges and ε∞ found by perturbation theory with r²SCAN.", "The optical frequencies at Γ are without the shift of the longitudinal modes.", "The sums over the modes are given whether or not the crystal survives to each temperature, and leave out anharmonicity and thermal expansion.", "An instability between the calculated wavevectors could be missed, as could a weak one to a uniform strain.", "The Debye temperature is that of a Debye spectrum with the same mean frequency, and can lie far from the usual one, which rests on the sound waves.", "Wavevectors q are in the reciprocal axes of the conventional cell.", "The remaining notes are on the crystal's structure and ground state.", "The gap in r²SCAN+rVV10 is typically 20 to 30% too narrow, by our tests."], "structure": {"cell": {"a": 7.226, "c": 20.198}, "sites": [["Mg", "9b", 0.0021, 0.3171, 0], ["In", "3a", 0, 0, 0.1636], ["In", "3a", 0, 0, 0.4993], ["Se", "3a", 0, 0, 0.2941], ["Se", "3a", 0, 0, 0.6287], ["Se", "3a", 0, 0, 0.9525], ["Se", "9b", 0.0223, 0.3542, 0.4614]], "relaxed_in": "r²SCAN+rVV10", "starting_structure": "a calculated one, made by putting other elements into a structure from the Materials Project or the Crystallography Open Database and relaxing it with the learned potential PET-OMat"}, "values": {"has_imaginary_modes": false, "highest_frequency_cm-1": 347, "optical_frequencies_at_gamma_cm-1": [46, 46, 51, 63, 71, 71, 83, 83, 112, 112, 117, 163, 163, 168, 185, 190, 200, 201, 201, 211, 211, 251, 251, 258, 268, 268, 273, 325, 325, 335], "highest_longitudinal_frequency_at_gamma_cm-1": 341, "frequencies_at_zone_boundary_cm-1": {"q = (0, 0, 3/2)": [34, 34, 42, 42, 60, 74, 77, 77, 81, 85, 85, 109, 112, 112, 146, 156, 156, 177, 199, 200, 200, 210, 210, 216, 250, 250, 262, 268, 268, 299, 324, 324, 338], "q = (1/2, 0, 1/2)": [37, 40, 49, 55, 57, 60, 64, 69, 72, 79, 87, 91, 102, 124, 136, 167, 169, 176, 191, 197, 205, 211, 215, 216, 250, 251, 262, 266, 273, 295, 325, 333, 347], "q = (0, 1/2, 1)": [39, 46, 48, 49, 64, 68, 70, 73, 78, 80, 84, 91, 101, 132, 138, 154, 161, 174, 192, 199, 205, 211, 214, 216, 250, 252, 263, 267, 280, 289, 324, 330, 346]}, "dispersion_cm-1": {"(ζ, 0, 0)": {"ζ = 0": [0, 0, 0, 46, 47, 51, 63, 71, 71, 83, 83, 112, 112, 117, 163, 163, 168, 185, 190, 200, 201, 207, 211, 217, 251, 256, 258, 268, 273, 281, 325, 335, 339], "ζ = 3/4*": [35, 40, 49, 54, 58, 63, 70, 75, 78, 79, 91, 99, 103, 114, 145, 156, 164, 179, 194, 200, 205, 210, 210, 215, 250, 252, 264, 270, 273, 292, 324, 328, 341], "ζ = 3/2": [39, 46, 48, 49, 64, 68, 70, 73, 78, 80, 84, 91, 101, 132, 138, 154, 161, 174, 192, 199, 205, 211, 214, 216, 250, 252, 263, 267, 280, 289, 324, 330, 346]}, "(ζ, ζ, 0)": {"ζ = 0": [0, 0, 0, 46, 47, 51, 63, 71, 71, 83, 83, 112, 112, 117, 163, 163, 168, 185, 190, 200, 201, 207, 211, 217, 251, 256, 258, 268, 273, 281, 325, 335, 339], "ζ = 1/3*": [40, 46, 50, 52, 56, 58, 66, 69, 72, 81, 83, 90, 106, 136, 146, 150, 168, 173, 191, 198, 205, 213, 214, 215, 250, 252, 260, 266, 279, 290, 327, 329, 347], "ζ = 1/2": [39, 46, 48, 49, 64, 68, 70, 73, 78, 80, 84, 91, 101, 132, 138, 154, 161, 174, 192, 199, 205, 211, 214, 216, 250, 252, 263, 267, 280, 289, 324, 330, 346]}, "(0, 0, ζ)": {"ζ = 0": [0, 0, 0, 46, 46, 53, 67, 71, 71, 83, 83, 112, 112, 117, 163, 163, 170, 185, 194, 201, 201, 210, 211, 211, 251, 251, 264, 268, 268, 299, 325, 325, 341], "ζ = 3/4*": [21, 22, 44, 47, 48, 54, 67, 77, 79, 81, 90, 111, 113, 113, 153, 158, 165, 180, 197, 200, 201, 210, 211, 214, 249, 251, 263, 268, 269, 299, 324, 325, 339], "ζ = 3/2": [34, 34, 42, 42, 60, 74, 77, 77, 81, 85, 85, 109, 112, 112, 146, 156, 156, 177, 199, 200, 200, 210, 210, 216, 250, 250, 262, 268, 268, 299, 324, 324, 338]}}, "density_of_states": {"bin_width_cm-1": 20, "percent_of_modes": [0, 4, 12, 13, 8, 4, 2, 5, 7, 6, 12, 0, 7, 9, 3, 0, 6, 3]}, "mean_frequency_cm-1": 166, "mean_frequency_by_element_cm-1": {"Mg": 251, "In": 123, "Se": 137}, "debye_temperature_of_the_mean_frequency_K": 318, "widest_gap_cm-1": 32, "branch_groups": [{"branches": 24, "range_cm-1": [0, 217], "kinetic_energy_percent": {"Se": 68, "In": 25}}, {"branches": 6, "range_cm-1": [249, 299], "kinetic_energy_percent": {"Mg": 80, "Se": 19}}, {"branches": 3, "range_cm-1": [324, 347], "kinetic_energy_percent": {"Mg": 83, "Se": 17}}], "zero_point_energy_meV_per_atom": 30.8, "vibrational_free_energy_meV_per_atom": {"50 K": 30, "100 K": 25, "200 K": 3, "298 K": -30, "600 K": -173, "1000 K": -422}, "vibrational_entropy_J_per_K_mol_atoms": {"50 K": 5.8, "100 K": 14.2, "200 K": 27.4, "298 K": 36.4, "600 K": 53.2, "1000 K": 65.8}, "isochoric_heat_capacity_J_per_K_mol_atoms": {"50 K": 8.7, "100 K": 15.8, "200 K": 21.6, "298 K": 23.3, "600 K": 24.5, "1000 K": 24.8}, "isochoric_specific_heat_at_298_K_J_per_g_K": 0.33, "mean_on_site_force_constant_N_per_m": {"Mg": 101, "In": 140, "Se": 114}, "rms_displacement_along_one_axis_at_298_K_Å": {"Mg": 0.13, "In": 0.124, "Se": 0.123}, "rms_displacement_along_one_axis_at_0_K_Å": {"Mg": 0.062, "In": 0.043, "Se": 0.047}, "rms_displacement_by_axis_at_298_K_Å": {"Mg": {"c": 0.135, "perpendicular to c": 0.127}, "In": {"c": 0.122, "perpendicular to c": 0.125}, "Se": {"c": 0.124, "perpendicular to c": 0.122}}}, "ground_state": {"method": "r²SCAN+rVV10", "program": "dft", "energy_above_hull_meV_per_atom": 39, "magnetic_order": "none"}, "notes_on_the_results": {"notes": ["For the interpolation, each force constant, apart from the dipoles' part, which is summed by Ewald's method, is shared among its pair's periodic images, with weights that fall as the seventh power of their distance, and the shares are then adjusted to meet Born and Huang's conditions of rotational invariance and zero stress. That leaves the modes at the superlattice's own wavevectors as they were calculated.", "The zone's boundary is listed only where a wave doubles the cell. The softest mode there has 50% of its kinetic energy on Se and 49% on In, and moves the atoms mostly perpendicular to c.", "The dispersion's lines are in the reciprocal axes of the conventional cell, and run from Γ up to the wave that doubles the primitive cell. A point with * is interpolated, which is least sure for the lowest branches, and can make a real mode imaginary, or an imaginary one real. At ζ = 0 the longitudinal modes have their shift for that direction."]}, "run_times": {"this_property": ["r²SCAN+rVV10 single point (11 atoms, 128 k-points): 32 s on 4 vCPUs (AMD EPYC).", "r²SCAN+rVV10 single point, 99 runs: from 13 s (11 atoms, 128 k-points) to 41 s (22 atoms, 64 k-points) on 16 vCPUs (AMD EPYC), summing to 50 min.", "r²SCAN DFPT permittivity and Born charges with their ground state (11 atoms, 4×4×4 k-mesh, further k-points of its own for the field's response): 4.0 min on 4 vCPUs (AMD EPYC).", "phonopy, phonon spectrum and thermal properties from given force constants (11 atoms): 4 s on 4 vCPUs (AMD EPYC).", "phonopy, phonon spectrum and thermal properties from given force constants (11 atoms): 20 s on 1 vCPU (Intel Xeon).", "phonopy, phonon density of states from given force constants (11 atoms): 8 s on 1 vCPU (Intel Xeon).", "phonopy, phonon dispersion from given force constants (11 atoms): 1 s on 1 vCPU (Intel Xeon).", "Together these used 14 vCPU-hours."]}}